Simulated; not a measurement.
{"title": "Ge₂H₆(g) → GeH₃* + GeH₃*, at whichever two nearby dimer atoms give the lowest path (bare Ge and bare Ge) on Si(001)-2×1, with its top two layers of Ge", "sort": "dissociative adsorption", "process": "epitaxy on Si from the vapour, or its doping, pretreatment or contamination", "equation": "Ge₂H₆(g) → GeH₃* + GeH₃*", "surface": "Si(001)-2×1, with its top two layers of Ge: rows of dimers, eight to a cell. It is clean. The site is whichever two nearby dimer atoms give the lowest path (Ge and Ge), which are bare. In the equation, * marks a group on the surface.", "molecules": ["digermane"], "series": [{"series": "dissociative adsorption, as the top layers change (reaction: Ge₂H₆(g) → GeH₃* + GeH₃*; crystal: Si; face: (001)-2×1; cover of the other sites: none; site: whichever two nearby dimer atoms give the lowest path)", "what_changes": "the top layers", "here": "with its top two layers of Ge, at whichever two nearby dimer atoms give the lowest path (bare Ge and bare Ge)"}, {"series": "dissociative adsorption, as the reaction changes (crystal: Si; face: (001)-2×1; cover of the other sites: none; top layers: with its top two layers of Ge; at whichever two nearby dimer atoms give the lowest path (bare Ge and bare Ge))", "what_changes": "the reaction", "here": "Ge₂H₆(g) → GeH₃* + GeH₃*"}], "method": {"slab": "The slab has 7 atomic layers, and was built at the bulk's r²SCAN+rVV10 lattice constants. Its lowest two layers are held, as is the underside's ending of H. The top's reconstruction and cover were chosen, and weren't tested against others. For this record DFT relaxed all but the 64 held atoms of the slab's 144 (Ge₃₂Si₈₀H₃₂), in a periodic cell of 15.37 by 15.37 Å at 90° (2.36 nm²) that is 27.5 Å high.", "dft": "Plane-wave PAW DFT in our DFT code, with a cutoff of 510 eV (around which the plane waves fade out), the single k-point (0.25, 0.25), Gaussian smearing of 0.02 eV and a dipole correction. Each gas is one molecule in a box, at the same cutoff. Structures were converged on r²SCAN+rVV10's own forces, to 0.03 eV/Å unless a doubt says otherwise, by our optimiser, in which a learned potential only chooses the next point. Each energy is then a single point with a search for lower electronic states, magnetic ones included. The values in HSE06-D3(BJ), rev-vdW-DF2 and RPBE are such single points on r²SCAN+rVV10's structures, and not those methods' own minima or saddles. RPBE has no dispersion term, so can put a state that dispersion binds, as it does a large adsorbed molecule, far too high.", "search": "Paths were searched with the potential PET-MAD (PET-MAD-S 1.6, learned from r²SCAN without spin), with D3(BJ) added. From 10 choices of reacting atoms it relaxed 112 poses with the bonds half made, tried to climb from 18 of them to saddles, and drove the bonds from 26 other starts, and found 5 paths, repeats included. The choices were of these sorts: the two halves go to the two atoms of one dimer; the two halves go to neighbouring atoms of two dimers in one row; the two halves go to facing atoms of two dimer rows; the two halves go to opposite ends of two neighbouring dimers. One of the lowest paths was then tried in DFT. Each saddle has a negative curvature in DFT, and was followed down on both sides. A lower path, or another reaction altogether, may exist. Any barrier between the gas and the path's start wasn't searched for in DFT.", "zero_point_terms": "They are harmonic, from the vibrations of 16 atoms at and around the reacting bonds, with all the others held. Each is for r²SCAN+rVV10's own states, and needn't suit a method whose value is between others.", "warnings": "The optimiser's points go through the program's interface for dynamics, which can warn of a trajectory's energy whenever the search jumps to an unrelated structure. A real change of electronic state at a given structure shows against its single point, and is then listed as a doubt."}, "known_errors": ["This sort of step missed our check against measurements. Against 3 measured activation energies of hydrides' and HCl's sticking on Si(001) and Ge(001), with zero-point terms added and the lowest of our mechanisms for each, r²SCAN+rVV10 was off by 0.33 eV on average (98% of their mean size), and too low in each. On the same structures the error was 0.26 eV (77%) in HSE06-D3(BJ), 0.21 eV (62%) in rev-vdW-DF2, 0.19 eV (57%) in RPBE. An apparent activation energy of sticking is only a rough measure of the saddle's energy from the gas.", "In 94 random steps of this kind, a second search with two to four times the tries found a path more than 0.1 eV lower, or one with no barrier, in 6, where barriers averaged 1.0 eV. Six slower ones hadn't ended, and neither search can find a mechanism that wasn't among its routes.", "On our structures, mostly of non-metals, VASP's single points repeated 133 of r²SCAN+rVV10's barriers to 0.008 eV on average (1% of their mean size), and 159 reaction energies to 0.012 eV (1%). A finer k-mesh moved such values by under 0.01 eV on average (under 1%), and by 0.17 eV at most.", "Energies are electronic ones, extrapolated to no smearing, with no zero-point, thermal or entropy terms and no spin–orbit coupling. They hold for this slab and coverage, and the slab's size wasn't varied for this case."], "reacting_bonds": {"site_and_mechanism": "the two halves go to facing atoms of two dimer rows", "bonds_to_form": ["Ge145–Ge11", "Ge146–Ge10"], "bonds_to_break": ["Ge145–Ge146"]}, "outcome": "One saddle was found on the path.", "values": [{"quantity": "barrier", "definition": "The energy of the saddle less that of the adsorbed complex. The path itself starts 0.09 eV above the latter, and no barrier between those two was calculated.", "eV": {"r²SCAN+rVV10": 0.64, "HSE06-D3(BJ)": 0.63, "rev-vdW-DF2": 0.67, "RPBE": 0.87}, "agreement": "The slab's 3 methods with dispersion span 0.04 eV, or 6% of r²SCAN+rVV10's value.", "zero_point_term_to_add_eV": {"r²SCAN+rVV10": 0.01}}, {"quantity": "saddle's energy from the gas", "definition": "The energy of the saddle less that of the reactants apart. It's negative where the saddle lies below the gas's level.", "eV": {"r²SCAN+rVV10": 0.02, "HSE06-D3(BJ)": -0.17, "rev-vdW-DF2": 0.15, "RPBE": 1.05}, "agreement": "The slab's 3 methods with dispersion disagree on the sign, and span 0.32 eV.", "zero_point_term_to_add_eV": {"r²SCAN+rVV10": 0.01}}, {"quantity": "reverse barrier", "definition": "The energy of the saddle less that of the path's end.", "eV": {"r²SCAN+rVV10": 1.45, "HSE06-D3(BJ)": 1.41, "rev-vdW-DF2": 1.27, "RPBE": 1.48}, "agreement": "The slab's 3 methods with dispersion span 0.18 eV, or 12% of r²SCAN+rVV10's value.", "zero_point_term_to_add_eV": {"r²SCAN+rVV10": -0.02}}, {"quantity": "largest rise", "definition": "Each method's own largest rise from one state to a later one, between the reactants and the products, among the states that it calculated. In r²SCAN+rVV10 it's from the adsorbed complex to the saddle.", "eV": {"r²SCAN+rVV10": 0.64, "HSE06-D3(BJ)": 0.63, "rev-vdW-DF2": 0.67, "RPBE": 1.05}, "agreement": "The slab's 3 methods with dispersion span 0.04 eV, or 6% of r²SCAN+rVV10's value.", "zero_point_term_to_add_eV": {"r²SCAN+rVV10": 0.01}}, {"quantity": "adsorption energy", "definition": "The energy of the adsorbed complex less that of the reactants apart. It's negative where the gas binds, before it reacts. Only places near the reacting sites were searched.", "eV": {"r²SCAN+rVV10": -0.62, "HSE06-D3(BJ)": -0.8, "rev-vdW-DF2": -0.52, "RPBE": 0.18}, "agreement": "The slab's 3 methods with dispersion agree on the sign, and span 0.28 eV, or 45% of r²SCAN+rVV10's value. RPBE, without dispersion, has the opposite sign to r²SCAN+rVV10.", "zero_point_term_to_add_eV": {"r²SCAN+rVV10": 0.0}}, {"quantity": "reaction energy", "definition": "The energy of the path's end less that of the reactants apart. It's negative where the step releases energy. The product is the minimum in which this path ends, and may not be the lowest.", "eV": {"r²SCAN+rVV10": -1.43, "HSE06-D3(BJ)": -1.58, "rev-vdW-DF2": -1.12, "RPBE": -0.43}, "agreement": "The slab's 3 methods with dispersion agree on the sign, and span 0.46 eV, or 32% of r²SCAN+rVV10's value. RPBE, without dispersion, has the same sign as r²SCAN+rVV10.", "zero_point_term_to_add_eV": {"r²SCAN+rVV10": 0.03}}, {"quantity": "reaction energy to the lowest product found", "definition": "The same equation's energy, to the lowest product of a separate search over sites and conformers, which a learned potential proposed and DFT relaxed. No path to that product was calculated. This case's series take this value. Its route or site, before it relaxed: the two halves go to the two atoms of one dimer. In it Ge11 is bonded to Ge146, Ge27, Ge23 and Ge12; Ge12 is bonded to Ge145, Ge28, Ge24 and Ge11; Ge145 is bonded to H150, H152, H151 and Ge12; Ge146 is bonded to H147, H148, H149 and Ge11.", "eV": {"r²SCAN+rVV10": -1.95, "HSE06-D3(BJ)": -2.15, "rev-vdW-DF2": -1.61, "RPBE": -0.99}, "agreement": "The slab's 3 methods with dispersion agree on the sign, and span 0.54 eV, or 28% of r²SCAN+rVV10's value. RPBE, without dispersion, has the same sign as r²SCAN+rVV10."}], "rate_constants": {"about": "log₁₀ of rates in s⁻¹ over one saddle at one site, by harmonic transition-state theory. Each takes its method's energies, and r²SCAN+rVV10's quantum vibrations of the atoms that the zero-point terms cover, with those under 50 cm⁻¹ raised to that. The spread is that of the methods with dispersion. It isn't the whole error, since tunnelling, other paths, anharmonic motion and the other atoms' entropy are left out. None is given where a barrier is too low for the theory, or from a molecule that the method binds by under 3kT. They haven't been checked against measurements, and aren't rates of growth or etching.", "tables": [{"of": "From the gas over the saddle. It's for a free site and an ideal gas at 1 Torr, and holds while adsorbed molecules mostly desorb again. None is given where they would mostly fill the site.", "rates": [{"celsius": 400, "log10_per_second": {"r²SCAN+rVV10": 0.6, "HSE06-D3(BJ)": 2.0, "rev-vdW-DF2": -0.4, "RPBE": -7.1}, "spread_in_decades": 2.4}, {"celsius": 600, "log10_per_second": {"r²SCAN+rVV10": 0.9, "HSE06-D3(BJ)": 2.0, "rev-vdW-DF2": 0.1, "RPBE": -5.1}, "spread_in_decades": 1.9}, {"celsius": 800, "log10_per_second": {"r²SCAN+rVV10": 1.1, "HSE06-D3(BJ)": 1.9, "rev-vdW-DF2": 0.4, "RPBE": -3.8}, "spread_in_decades": 1.5}, {"celsius": 1000, "log10_per_second": {"r²SCAN+rVV10": 1.2, "HSE06-D3(BJ)": 2.0, "rev-vdW-DF2": 0.7, "RPBE": -2.9}, "spread_in_decades": 1.3}]}, {"of": "From the adsorbed complex over the saddle. The molecule can desorb instead, so this doesn't rank gases by how readily they react.", "rates": [{"celsius": 400, "log10_per_second": {"r²SCAN+rVV10": 7.3, "HSE06-D3(BJ)": 7.3, "rev-vdW-DF2": 7.0, "RPBE": null}, "spread_in_decades": 0.3}, {"celsius": 600, "log10_per_second": {"r²SCAN+rVV10": 8.4, "HSE06-D3(BJ)": 8.4, "rev-vdW-DF2": 8.2, "RPBE": null}, "spread_in_decades": 0.2}, {"celsius": 800, "log10_per_second": {"r²SCAN+rVV10": 9.1, "HSE06-D3(BJ)": 9.1, "rev-vdW-DF2": 8.9, "RPBE": null}, "spread_in_decades": 0.2}, {"celsius": 1000, "log10_per_second": {"r²SCAN+rVV10": 9.6, "HSE06-D3(BJ)": 9.6, "rev-vdW-DF2": 9.4, "RPBE": null}, "spread_in_decades": 0.2}]}, {"of": "Backwards from the path's end over the saddle.", "rates": [{"celsius": 400, "log10_per_second": {"r²SCAN+rVV10": 1.7, "HSE06-D3(BJ)": 2.0, "rev-vdW-DF2": 3.1, "RPBE": 1.5}, "spread_in_decades": 1.4}, {"celsius": 600, "log10_per_second": {"r²SCAN+rVV10": 4.2, "HSE06-D3(BJ)": 4.4, "rev-vdW-DF2": 5.3, "RPBE": 4.0}, "spread_in_decades": 1.1}, {"celsius": 800, "log10_per_second": {"r²SCAN+rVV10": 5.8, "HSE06-D3(BJ)": 5.9, "rev-vdW-DF2": 6.6, "RPBE": 5.6}, "spread_in_decades": 0.8}, {"celsius": 1000, "log10_per_second": {"r²SCAN+rVV10": 6.8, "HSE06-D3(BJ)": 7.0, "rev-vdW-DF2": 7.5, "RPBE": 6.7}, "spread_in_decades": 0.7}]}]}, "states": {"about": "All of these are r²SCAN+rVV10's, unless a key names another method. An atom's number is its place in the cell, and a bonded neighbour is any atom within about 1.3 times the sum of the covalent radii, which at a saddle can be a mere contact. Energies count from the surface before the step, with any arriving gas far away. An imaginary wavenumber is from DFT's curvature along a direction that the optimiser's model gave, so its size is a lower limit. Stiff vibrations are the harmonic ones above 1300 cm⁻¹, of the atoms around the reacting bonds alone. Bader's charges are left out where their basins were doubtful, and on a slab with covalent bonds between like atoms, where their signs can mislead. Löwdin's are on another scale, and are too positive by the electrons that their orbitals miss, as their mean shows. A slab's gap and edges are those of the whole thin slab at its k-points, surface states and underside included, so they aren't the material's own. Those points omit Γ, so they can overstate even the slab's gap, and serve only to compare states. Where a molecule has no bound empty level, its LUMO is a state of its box. The dipole is the whole cell's, and is positive where its positive end is on top.", "in_order": [{"state": "the surface before the step", "is": "a minimum", "bonded_neighbours_Å": {"Ge10": "Ge22 2.50, Ge26 2.50, Ge9 2.52", "Ge11": "Ge27 2.40, Ge23 2.40, Ge12 2.52"}, "loewdin_charges_e": {"Ge10": -0.08, "Ge11": 0.23, "mean of all atoms": 0.04}, "gap_eV": {"r²SCAN+rVV10": 0.76, "HSE06-D3(BJ)": 1.14}, "band_edges_from_the_vacuum_eV": {"r²SCAN+rVV10": {"highest_filled": -5.04, "lowest_empty": -4.28}, "HSE06-D3(BJ)": {"highest_filled": -5.16, "lowest_empty": -4.02}}, "dipole_e_Å": 0.0}, {"state": "the arriving gas", "is": "a molecule of Ge₂H₆", "lengths_Å": {"Ge145–Ge146": 2.4}, "stiff_vibrations_per_cm": [2136, 2141, 2145, 2146, 2155, 2156], "bonded_neighbours_Å": {"Ge145": "H152 1.52, H151 1.52, H150 1.52, Ge146 2.40", "Ge146": "H148 1.52, H149 1.52, H147 1.52, Ge145 2.40"}, "loewdin_charges_e": {"Ge145": 0.28, "Ge146": 0.28, "mean of all atoms": 0.04}, "homo_lumo_gap_eV": {"r²SCAN+rVV10": 6.99, "HSE06-D3(BJ)": 7.16}}, {"state": "the adsorbed complex", "is": "a minimum off the path, the lowest that was found with the gas whole, which may lie at another site", "energy_eV": -0.62, "lengths_Å": {"Ge145–Ge146": 2.41, "H150–Ge14": 1.9, "Ge145–Ge14": 3.34}, "stiff_vibrations_per_cm": [1801, 2126, 2131, 2146, 2153, 2163], "bonded_neighbours_Å": {"Ge14": "H150 1.90, Ge30 2.42, Ge26 2.42, Ge13 2.55", "Ge145": "H151 1.52, H152 1.53, H150 1.59, Ge146 2.41", "Ge146": "H148 1.52, H147 1.52, H149 1.52, Ge145 2.41", "H150": "Ge145 1.59, Ge14 1.90"}, "loewdin_charges_e": {"Ge14": 0.19, "Ge145": 0.36, "Ge146": 0.28, "H150": -0.06, "mean of all atoms": 0.04}, "gap_eV": {"r²SCAN+rVV10": 0.78, "HSE06-D3(BJ)": 1.16}, "dipole_e_Å": 0.31, "other_bonds_since_the_reactants": "Ge14–H150 formed"}, {"state": "the path's start", "is": "a minimum", "energy_eV": -0.53, "lengths_Å": {"Ge145–Ge11": 4.32, "Ge146–Ge10": 4.37, "Ge145–Ge146": 2.4}, "other_bonds_since_the_reactants": "Ge11–H149 formed"}, {"state": "the saddle", "is": "a saddle", "energy_eV": 0.02, "lengths_Å": {"Ge145–Ge11": 2.72, "Ge146–Ge10": 2.89, "Ge145–Ge146": 2.68}, "angles_deg": {"Ge146–Ge145–Ge11": 72, "Ge145–Ge146–Ge10": 179}, "imaginary_wavenumber_per_cm": 116, "stiff_vibrations_per_cm": [2031, 2112, 2134, 2138, 2192, 2199], "bonded_neighbours_Å": {"Ge10": "Ge26 2.48, Ge22 2.48, Ge9 2.49, Ge146 2.89", "Ge11": "Ge23 2.44, Ge27 2.45, Ge12 2.58, Ge145 2.72", "Ge145": "H150 1.53, H152 1.53, H151 1.54, Ge146 2.68, Ge11 2.72", "Ge146": "H149 1.51, H147 1.51, H148 1.52, Ge145 2.68, Ge10 2.89"}, "loewdin_charges_e": {"Ge10": -0.1, "Ge11": 0.12, "Ge145": 0.21, "Ge146": 0.35, "mean of all atoms": 0.04}, "gap_eV": {"r²SCAN+rVV10": 0.72, "HSE06-D3(BJ)": 1.1}, "dipole_e_Å": 0.18}, {"state": "the path's end", "is": "a minimum", "energy_eV": -1.43, "lengths_Å": {"Ge145–Ge11": 2.42, "Ge146–Ge10": 2.42, "Ge145–Ge146": 4.06}, "stiff_vibrations_per_cm": [2079, 2110, 2114, 2125, 2145, 2162], "bonded_neighbours_Å": {"Ge10": "Ge146 2.42, Ge22 2.43, Ge26 2.43, Ge9 2.47", "Ge11": "Ge145 2.42, Ge23 2.43, Ge27 2.43, Ge12 2.57", "Ge145": "H152 1.53, H150 1.53, H151 1.54, Ge11 2.42", "Ge146": "H149 1.52, H147 1.52, H148 1.53, Ge10 2.42"}, "loewdin_charges_e": {"Ge10": 0.02, "Ge11": 0.0, "Ge145": 0.25, "Ge146": 0.3, "mean of all atoms": 0.04}, "gap_eV": {"r²SCAN+rVV10": 0.47, "HSE06-D3(BJ)": 0.83}, "dipole_e_Å": 0.03}]}, "structures": {"about": "Positions in Å of the reacting groups and the atoms that hold them, with the vacuum along +z. The slab is periodic in its plane, so two bonded atoms may be printed a cell apart. The minima and saddles are r²SCAN+rVV10's.", "the path's start": "Ge9 0.96 7.69 14.68; Ge10 3.33 7.69 15.53; Ge11 8.58 7.69 14.78; Ge12 11.01 7.70 15.55; Ge22 3.79 5.90 13.85; Ge23 7.75 5.63 13.82; Ge26 3.79 9.48 13.84; Ge27 7.75 9.75 13.81; Ge145 8.99 6.11 18.77; Ge146 7.10 7.08 17.67; H147 6.09 6.10 17.09; H148 6.39 8.16 18.48; H149 7.63 7.90 16.41; H150 9.73 7.21 19.52; H151 8.47 5.07 19.76; H152 9.92 5.45 17.76", "the saddle": "Ge9 0.84 7.68 14.65; Ge10 3.22 7.69 15.40; Ge11 8.59 7.68 14.97; Ge12 11.12 7.69 15.53; Ge22 3.78 5.88 13.80; Ge23 7.78 5.66 13.86; Ge26 3.78 9.51 13.80; Ge27 7.79 9.71 13.86; Ge145 8.31 7.58 17.68; Ge146 5.85 7.65 16.60; H147 5.56 6.25 17.10; H148 5.49 8.84 17.47; H149 5.89 7.87 15.11; H150 9.13 8.85 17.90; H151 7.38 7.47 18.91; H152 9.18 6.33 17.73", "the path's end": "Ge9 0.72 7.67 14.58; Ge10 3.13 7.70 15.12; Ge11 8.46 7.67 15.13; Ge12 10.99 7.69 15.56; Ge22 3.84 5.78 13.82; Ge23 7.82 5.71 13.85; Ge26 3.82 9.61 13.78; Ge27 7.80 9.65 13.88; Ge145 7.26 7.52 17.22; Ge146 3.22 7.89 17.53; H147 3.52 6.54 18.16; H148 1.83 8.35 17.96; H149 4.24 8.93 17.96; H150 6.96 8.89 17.82; H151 5.91 6.82 16.97; H152 8.01 6.69 18.26"}, "run_times": ["relaxations with the learned potential PET-MAD and D3(BJ) (144 atoms): 44 s on 8 vCPUs (AMD EPYC).", "r²SCAN+rVV10 relaxation in our DFT code, with the learned potential PET-MAD choosing the steps, 10 runs (144 to 154 atoms): 75 to 725 s each on 16 vCPUs (AMD EPYC, Intel Xeon).", "r²SCAN+rVV10 single point in our DFT code, with a search for lower electronic states, 12 runs (144 to 152 atoms): 130 to 367 s each on 16 vCPUs (AMD EPYC, Intel Xeon).", "search for the step's paths with the learned potential PET-MAD and D3(BJ) (152 atoms): 10,636 s on 16 vCPUs (AMD EPYC).", "r²SCAN+rVV10 relaxation of a molecule in our DFT code, with the learned potential PET-MAD choosing the steps (8 atoms): 21 s on 8 vCPUs (AMD EPYC).", "r²SCAN+rVV10 single point of a molecule in our DFT code, with a search for lower electronic states (8 atoms): 20 s on 8 vCPUs (AMD EPYC).", "r²SCAN+rVV10 search for saddles and their ends in our DFT code, with the learned potential PET-MAD choosing the steps (152 atoms): 2,252 s on 16 vCPUs (Intel Xeon).", "rev-vdW-DF2 single point of a molecule in our DFT code, with a search for lower electronic states (8 atoms): 14 s on 8 vCPUs (AMD EPYC).", "RPBE single point of a molecule in our DFT code, with a search for lower electronic states (8 atoms): 6 s on 8 vCPUs (AMD EPYC).", "HSE06-D3(BJ) single point of a molecule in our DFT code, with a search for lower electronic states (8 atoms): 18 s on 8 vCPUs (AMD EPYC).", "rev-vdW-DF2 single point in our DFT code, with a search for lower electronic states, 2 runs (144 to 152 atoms): 121 to 149 s each on 16 vCPUs (AMD EPYC, Intel Xeon).", "RPBE single point in our DFT code, with a search for lower electronic states, 2 runs (144 to 152 atoms): 107 to 150 s each on 16 vCPUs (AMD EPYC, Intel Xeon 6975P-C).", "HSE06-D3(BJ) single point in our DFT code, with a search for lower electronic states (144 atoms): 22 s on one H200.", "rev-vdW-DF2 single points on 3 structures in our DFT code, with a search for lower electronic states (152 atoms): 420 s on 16 vCPUs (AMD EPYC).", "RPBE single points on 3 structures in our DFT code, with a search for lower electronic states (152 atoms): 322 s on 16 vCPUs (AMD EPYC).", "HSE06-D3(BJ) single points on 3 structures in our DFT code, with a search for lower electronic states (152 atoms): 93 s on one H200.", "r²SCAN+rVV10 force constants by finite differences in our DFT code, 4 runs (144 to 152 atoms): 704 to 2,561 s each on 16 vCPUs (AMD EPYC, Intel Xeon).", "r²SCAN+rVV10 force constants by finite differences in our DFT code (8 atoms): 106 s on 8 vCPUs (AMD EPYC).", "search for the lowest product with the learned potential PET-MAD and D3(BJ) (152 atoms): 485 s on 16 vCPUs (AMD EPYC).", "HSE06-D3(BJ) single point in our DFT code, with a search for lower electronic states (152 atoms): 1,748 s on 16 vCPUs (AMD EPYC 9755)."]}